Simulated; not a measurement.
{"formula": "Ti2PTe2", "space_group": "R-3m", "property": "electric field gradients and quadrupole couplings", "method": {"name": "r²SCAN+rVV10", "program": "dft", "known_error": "In our tests on 74 crystals, 83 quadrupole couplings of various elements lay typically 10% from the measured ones, and within 25% four times in five, though small ones can be far off."}, "notes": ["The gradients are for atoms at rest. Vzz is the tensor's principal value of largest size. A coupling is the size of eQVzz/h, for the isotope's tabulated quadrupole moment Q (Stone, IAEA, INDC(NDS)-0833, 2021).", "Spin–orbit coupling is left out, which can move the gradients at and beside Te. In our tests it moved some heavy elements' by next to nothing, and Bi's in Bi₂Se₃ by over half."], "caution": "Some of these results are doubtful; see the notes after them.", "structure": {"cell": {"a": 3.637, "c": 28.968}, "sites": [["Ti", "6c", 0, 0, 0.379], ["P", "3a", 0, 0, 0], ["Te", "6c", 0, 0, 0.2253]], "relaxed_in": "r²SCAN+rVV10", "starting_structure": "a calculated one from the Materials Project"}, "values": {"sites": {"Ti": {"Vzz_1e21_V_per_m2": -1.49, "asymmetry": 0.0, "Vzz_axis": "along c", "isotope": "49Ti", "quadrupole_coupling_size_MHz": 8.89, "highest_NQR_line_MHz": 1.91}, "P": {"Vzz_1e21_V_per_m2": -0.32, "asymmetry": 0.0}, "Te": {"Vzz_1e21_V_per_m2": -13.4, "asymmetry": 0.0}}}, "ground_state": {"method": "r²SCAN+rVV10", "program": "dft", "energy_above_hull_meV_per_atom": 0, "magnetic_order": "none"}, "notes_on_the_results": {"notes": ["At P and Te, a coarser mesh of k-points may change the gradient by up to a quarter, or by 0.04 × 10²¹ V/m² where it is small."]}, "run_times": {"this_property": ["r²SCAN+rVV10 single point with electric field gradients, 2 runs (5 atoms): 12 s (2,000 k-points) and 13 s (4,624 k-points) on 16 vCPUs."]}}